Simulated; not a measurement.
{"formula": "Ti8GeSi7", "space_group": "P-1", "property": "surface energy and work function", "of": {"face": "(0 1 -1)", "terminations": ["Ti, with Si at 0.16 Å, Si at 0.34 Å, Ti at 0.50 Å and TiGe at 0.86 Å beneath it as cut", "TiGe, with TiSi at 0.53 Å beneath it as cut"]}, "method": {"name": "r²SCAN on a slab", "program": "dft", "known_error": "In our r²SCAN tests, work functions were 0.2 eV too low on average and up to 0.7 (37 faces of 16 crystals), and five elements' mean surface energies within 21% of measurement; compounds' are untested."}, "notes": ["The surface stress is rough: in our test on one face of a metal, it went from 0.8 to 1.9 N/m with the mesh and the thickness.", "The cut breaks 22.0 Ti–Si (2.56 to 2.80 Å), 22.0 Ti–Ti (3.19 to 3.47 Å), 7.3 Ti–Ge (2.57 to 2.60 Å) and 2.9 Si–Si (2.39 to 2.40 Å) bonds per nm², for the two new faces together.", "The slab's two sides differ, so its energy and stress are their means, and any pair of numbers is in the order of the terminations.", "The slab is bare and stoichiometric. A learned potential (PET-OMat) chose its cut and starting positions, from which r²SCAN relaxed it, with its middle held. A reconstruction may have been missed, and no other thickness was tried."], "structure": {"cell": {"a": 8.227, "b": 8.233, "c": 8.837, "alpha": 110.16, "beta": 110.12, "gamma": 105.11}, "sites": [["Ti", "2i", 0.0361, 0.2114, 0.3754], ["Ti", "2i", 0.0871, 0.405, 0.1279], ["Ti", "2i", 0.1625, 0.8411, 0.3771], ["Ti", "2i", 0.2143, 0.0393, 0.1246], ["Ti", "2i", 0.2862, 0.4585, 0.872], ["Ti", "2i", 0.3359, 0.6592, 0.6243], ["Ti", "2i", 0.4129, 0.0894, 0.8751], ["Ti", "2i", 0.4608, 0.2888, 0.6227], ["Ge", "2i", 0.2594, 0.7118, 0.1248], ["Si", "2i", 0.0121, 0.4679, 0.625], ["Si", "2i", 0.0934, 0.1368, 0.8748], ["Si", "2i", 0.1565, 0.112, 0.625], ["Si", "2i", 0.2382, 0.7831, 0.8725], ["Si", "2i", 0.344, 0.3869, 0.3751], ["Si", "2i", 0.4068, 0.3622, 0.1249], ["Si", "2i", 0.49, 0.0353, 0.3773]], "relaxed_in": "r²SCAN", "starting_structure": "an ordered model of a disordered alloy, made by putting other elements into a structure from the Materials Project or the Crystallography Open Database and relaxing it with the learned potential PET-OMat", "slab": {"atoms": 64, "thickness_A": 14.0, "surface_cell": {"a": 8.23, "b": 8.84, "gamma": 110.1}}}, "values": {"mean_surface_energy_J_per_m2": 2.09, "work_function_eV": [3.9, 3.86], "mean_tensile_surface_stress_averaged_over_directions_N_per_m": 1.3, "outer_atoms_move_out_from_slab_middle_A": [{"Ti": -0.26}, {"Ti": -0.24, "Ge": 0.06}]}, "ground_state": {"method": "r²SCAN", "program": "dft", "energy_above_hull_meV_per_atom": 8, "magnetic_order": "none"}, "notes_on_the_results": {"notes": ["Another cut of this face gives 2.09 J/m², as the mean of its two sides."]}, "run_times": {"this_property": ["The learned potential PET-OMat, first guess at the structure, which DFT may not use (32 atoms): 14 s on 4 vCPUs (AMD EPYC).", "The learned potential PET-OMat, screening and relaxations of candidate slabs, 4 runs: from 36 s (at most 112 atoms, 1 face) to 3.9 min (at most 112 atoms, 12 faces) on 16 vCPUs (AMD EPYC), summing to 8.8 min.", "r²SCAN relaxation in a fixed cell, 5 runs (cell with vacuum): from 68 s (64 atoms, 25 k-points, 5 steps) to 2.9 min (64 atoms, 25 k-points, 6 steps) on 16 vCPUs, summing to 9.8 min.", "r²SCAN single point, 8 runs: from 80 s (64 atoms, 49 k-points, cell with vacuum) to 2.8 min (96 atoms, 36 k-points, cell with vacuum) on 16 vCPUs (AMD EPYC), summing to 16 min.", "Together these used 9.3 vCPU-hours.", "These runs were for 5 cuts of its faces together."]}}